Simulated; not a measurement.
{"fragment": "HCOO", "formula": "CHO2", "covered_by": "Cl*, 6 in the cell, or 5.9 a nm²", "face": "Ru(0001)", "about": "Part of a network of reactions for the thermal atomic layer deposition of Ru on itself. The slab was cut from the crystal at rev-vdW-DF2's lattice (a = 2.711, c = 4.276 Å), and is 6.4 Å thick, with its lowest 50% of atoms held. In rev-vdW-DF2's tests of this slab with Cl, CO and an adatom, a finer k-mesh than the energies' moved an energy of adsorption by up to 0.01 eV (0.5%), a wider cell (where the site was the same) by 0.01 eV (0.6%), and more held layers by 0.07 eV (3.3%), where the percentages are of those energies' mean size.", "method": "Plane-wave PAW DFT in our DFT code. rev-vdW-DF2 made the structures and vibrations, from starts that learned potentials proposed, and r²SCAN+rVV10, optB88-vdW and RPBE are single points on those structures. optB88-vdW is close kin to rev-vdW-DF2, so their agreement shows little. RPBE has no dispersion, so it binds large fragments too weakly, to the slab and to each other. A star marks what is adsorbed. Energies are electronic, with no zero-point energy unless they say so. PET-MAD ran with D3 dispersion. The slab is Ru64, with its lowest 32 atoms held, in a cell of 1.02 nm² by 22.5 Å, with a dipole correction. Its k-mesh is 2×2 shifted for structures and 3×3 shifted for energies, which are extrapolated from a Gaussian smearing of 0.2 eV. Each energy had a search for lower electronic states. rev-vdW-DF2's also tested for a magnet, and the other methods have spin only where it found one. In a bond or a structure the slab's atoms are marked (s) and the layer's (l), and z is from the slab's highest atom under the layer alone. Atoms count as bonded within 1.22 times the sum of their covalent radii plus 0.1 Å, and hollows of different stacking aren't told apart. Wavenumbers are with the slab held still, so by the reduced mass the stretch of a bond to one of its atoms is too low, by up to about half where that atom is much the lighter. The layer is held still too, so the stretch of a heavy atom's bond to one of its light atoms can be several times too low. The layer's copies are spectators, and whatever the equation names is added to them. Every structure has that same count, which stay whole on the slab but are arranged anew, and its energy is taken against the layer alone, as its own search arranged it, which needn't be the lowest way. What is added can squeeze the spectators into the rest of a small cell, which can cost more than on a wide face at this coverage. Only a metal atom that is added, bare or in a complex, may bond to spectators, and not if one of its ligands is their like. Any other bond to one counts as another species, and so as another step. Whether such a layer would form, or last at a process's temperature, isn't tested here.", "the_layer_alone_in_rev-vdW-DF2": {"copies_by_their_bonds": {"Cl to 3 Ru": 4, "Cl to 2 Ru": 2}}, "known_errors": ["Against 9 binding energies of H, O and small molecules on Ru, Rh and Ir, derived from measurements, the mean absolute error was 0.33 eV (29% of the mean size) in rev-vdW-DF2, 0.49 (43%) in r²SCAN+rVV10, 0.33 (29%) in optB88-vdW and 0.29 (25%) in RPBE. In rev-vdW-DF2, all of them were too strong. RPBE's error is mostly that of NH₃ and two alkanes, which it binds too weakly or not at all. In rev-vdW-DF2, 7 differences between them of over 0.2 eV (0.61 on average) were 25% off, and 100% had the right sign. So rev-vdW-DF2 missed our pass mark (0.2 eV and 25%, with differences under 50% off and 85% right in sign). Trends between faces are barely tested. No measured case had a halogen, a precursor or a large ligand, or was on Mo or a compound.", "That check is of clean faces. Among spectators only two values were checked, water's binding among O on Ru and CO's barrier to burning among O on Rh (with 0.44 of a layer, against the measured 0.5), and the mean absolute error was 0.18 eV (20% of the mean size) in rev-vdW-DF2, 0.33 (37%) in r²SCAN+rVV10, 0.18 (21%) in optB88-vdW and 0.27 (30%) in RPBE. These are too few for a pass.", "A lower arrangement may exist. A fragment that is no step's reactant has seldom had such a start.", "Of 161 random states and tops on covered faces, a search twice as long from another seed found one lower by over 0.1 eV for 29 (18%), by 1.12 eV at most, and only a higher one for 25. It found one for 1 of the 2 that had none.", "In 14 random cases with no spin in the narrower cells, VASP's r²SCAN+rVV10 gave the saddles' heights over their two ends within 0.008 eV of this program's on average (1.0% of their mean size), and 0.04 eV at worst."], "search": "The learned potential PET-MAD relaxed 72 starts, and then 32 changes to the lowest. Some were set aside, as it broke up (1 start). Another learned potential relaxed the lowest again. DFT relaxed 5 of the proposed structures.", "reaction": "2 H2O(g) + CH4(g) → HCOO* + 3.5 H2(g)", "its_energy_eV": {"covered": {"rev-vdW-DF2": 0.88, "r²SCAN+rVV10": 0.99, "optB88-vdW": 0.67, "RPBE": 1.93, "range": "1.26 eV, 113% of their mean size (0.32 eV without RPBE)", "signs": "agree"}, "clean": {"rev-vdW-DF2": 0.67, "r²SCAN+rVV10": 0.73, "optB88-vdW": 0.54, "RPBE": 1.57}}, "rise_from_the_clean_face_eV": {"rev-vdW-DF2": 0.21, "r²SCAN+rVV10": 0.26, "optB88-vdW": 0.14, "RPBE": 0.37, "range": "0.23 eV, 94% of their mean size (0.12 eV without RPBE)", "signs": "agree"}, "in_rev-vdW-DF2": {"bonded": "O to 1 Ru (×2)", "bonded_on_the_clean_face": "O to 1 Ru (×2)", "bonds_to_the_slab_Å": {"O1–Ru(s)": [2.1], "O4–Ru(s)": [2.1]}, "own_bonds_Å": {"O1–C2": 1.27, "C2–H3": 1.1, "C2–O4": 1.27}, "bader_charge_e": -0.56, "bader_charges_e": {"O1": -1.11, "C2": 1.57, "H3": 0.09, "O4": -1.11}, "work_function_eV": {"the_layer_alone": 5.26, "with_it": 5.14}, "wavenumbers_cm-1": "110 147 155 316 328 355 740 959 1303 1320 1488 2966", "to_the_nearest_spectators_Å": ["O1–Cl(l) 3.17", "O4–Cl(l) 3.28", "C2–Cl(l) 3.60"], "structure_Å": "O1 0.00 0.00 2.09; C2 -0.62 -0.95 2.66; H3 -0.62 -0.94 3.76; O4 -1.22 -1.91 2.09; Ru(s) 0.06 0.21 0.00; Ru(s) -1.29 -2.09 0.01; Cl(l) 0.18 3.17 1.97; Cl(l) -1.34 -5.18 1.92; Cl(l) -3.10 1.56 2.01"}, "run_times": ["a search for a fragment's layers with the learned potential PET-MAD (77 atoms): 969 s on 16 vCPUs (AMD EPYC).", "anneals by molecular dynamics, and relaxations with a learned potential, and not DFT (70 atoms): 92 s on one shared H100.", "relaxations with a learned potential, and not DFT, 2 runs (70 to 74 atoms): 1 to 4 s each on one shared H100.", "rev-vdW-DF2 relaxation of a slab in our DFT code, 9 runs (70 to 74 atoms): 33 to 129 s each on 16 vCPUs (AMD EPYC, Intel Xeon).", "rev-vdW-DF2 single point on a slab in our DFT code, with a search for lower electronic states, 3 runs (70 to 74 atoms): 41 to 360 s each on 16 vCPUs (AMD EPYC, Intel Xeon).", "a search for a fragment's poses with the learned potential PET-MAD (68 atoms): 210 s on 16 vCPUs (AMD EPYC).", "a search for a fragment's poses among spectators with the learned potential PET-MAD (74 atoms): 340 s on 16 vCPUs (AMD EPYC).", "r²SCAN+rVV10 single point on a slab in our DFT code, with a search for lower electronic states, 2 runs (70 to 74 atoms): 159 to 208 s each on 16 vCPUs (Intel Xeon).", "optB88-vdW single point on a slab in our DFT code, with a search for lower electronic states, 2 runs (70 to 74 atoms): 43 to 82 s each on 16 vCPUs (AMD EPYC, Intel Xeon).", "RPBE single point on a slab in our DFT code, with a search for lower electronic states, 2 runs (70 to 74 atoms): 26 to 76 s each on 16 vCPUs (AMD EPYC, Intel Xeon).", "rev-vdW-DF2 force constants of an adsorbate by finite differences in our DFT code (74 atoms): 1,351 s on 16 vCPUs (Intel Xeon)."]}